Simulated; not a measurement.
{"fragment": "CHCN", "formula": "C2HN", "face": "W(110)", "about": "Part of a network of reactions for the thermal atomic layer deposition of W on itself. The slab was cut from the crystal at rev-vdW-DF2's lattice (a = 3.172 Å), and is 6.7 Å thick, with its lowest 50% of atoms held. In rev-vdW-DF2's tests of this slab with Cl, CO and an adatom, a finer k-mesh than the energies' moved an energy of adsorption by up to 0.04 eV (2.1%), a wider cell (where the site was the same) by 0.010 eV (0.5%), and more held layers by 0.02 eV (0.8%), where the percentages are of those energies' mean size.", "method": "Plane-wave PAW DFT. rev-vdW-DF2 made the structures and vibrations, from starts that learned potentials proposed, and r²SCAN+rVV10, optB88-vdW and RPBE are single points on those structures. optB88-vdW is close kin to rev-vdW-DF2, so their agreement shows little, and RPBE has no dispersion, so it binds large fragments too weakly. A star marks what is adsorbed. Each fragment is alone in its cell on a clean face, where a film that grows is crowded and rough. Energies are electronic, with no zero-point energy unless they say so. The slab is W64, with its lowest 32 atoms held, in a cell of 1.14 nm² by 22.5 Å, with a dipole correction. Its k-mesh is 3×3 for structures and 3×3 for energies, which are extrapolated from a Gaussian smearing of 0.2 eV. Each energy had a search for lower electronic states. rev-vdW-DF2's also tested for a magnet, and the other methods have spin only where it found one. Free molecules and solids were relaxed in rev-vdW-DF2 too, in cells and meshes of their own, and each method has one cutoff for them and the slab. Atoms count as bonded within 1.22 times the sum of their covalent radii plus 0.1 Å, and hollows of different stacking aren't told apart. Wavenumbers are with the slab held still, so by the reduced mass the stretch of a bond to one of its atoms is too low, by up to about half where that atom is much the lighter.", "search": "The learned potential PET-MAD relaxed 112 starts, which were made by docking it at random sites. It then tried 64 changes to the lowest. Another learned potential relaxed 144 more starts. DFT relaxed 2 of the proposed structures.", "known_errors": ["Against 9 binding energies of H, O and small molecules on Ru, Rh and Ir, derived from measurements, the mean absolute error was 0.33 eV (29% of the mean size) in rev-vdW-DF2, 0.49 (43%) in r²SCAN+rVV10, 0.33 (29%) in optB88-vdW and 0.29 (25%) in RPBE. In rev-vdW-DF2, all of them were too strong. RPBE's error is mostly that of NH₃ and two alkanes, which it binds too weakly or not at all. In rev-vdW-DF2, 7 differences between them of over 0.2 eV (0.61 on average) were 25% off, and 100% had the right sign. So rev-vdW-DF2 missed our pass mark (0.2 eV and 25%, with differences under 50% off and 85% right in sign). Trends between faces are barely tested. No measured case had a halogen, a precursor or a large ligand, or was on Mo or a compound.", "A random 75 early fragments were searched again, about three times as hard and from another seed. In rev-vdW-DF2 that found a state over 0.1 eV lower (3% of a mean formation energy) in 6 of them, by at most 0.8 eV. The larger ones among them had had about 50 to 65 starts on PET-MAD, where later ones have 112."], "formation_energy_eV": {"reaction": "2 CH4(g) + NH3(g) → CHCN* + 5 H2(g)", "rev-vdW-DF2": 1.43, "r²SCAN+rVV10": 1.52, "optB88-vdW": 1.56, "RPBE": 2.49, "range": "1.06 eV, 61% of their mean size (0.13 eV without RPBE)", "signs": "agree"}, "in_rev-vdW-DF2": {"bonded": "C to 3 W (×2); N to 3 W", "bonds_to_the_slab_Å": {"C1–W(s)": [2.2, 2.27, 2.37], "C3–W(s)": [2.16, 2.17, 2.33], "N4–W(s)": [2.08, 2.18, 2.23]}, "own_bonds_Å": {"C1–H2": 1.1, "C1–C3": 1.47, "C3–N4": 1.38}, "bader_charge_e": -1.91, "bader_charges_e": {"C1": -0.66, "H2": 0.09, "C3": -0.13, "N4": -1.22}, "work_function_eV": {"clean": 5.02, "with_it": 4.85}, "d_band_centre_of_the_bonded_atoms_when_clean_eV": 0.0, "largest_move_of_a_slab_atom_Å": 0.15, "wavenumbers_cm-1": "226 303 354 413 436 502 534 681 820 925 1172 2997", "poses_and_their_eV_above_it_on_the_structures_mesh": [["C to 3 W (×2); N to 3 W", 0.0], ["C to 2 W (×2); N to 3 W", 0.41]], "structure_Å": "C1 0.00 0.00 1.55; H2 -0.05 -0.45 2.55; C3 0.07 1.46 1.39; N4 -0.92 2.41 1.36; W(s) -0.33 -1.82 0.07; W(s) -1.42 0.69 0.02; W(s) 1.57 0.68 0.05; W(s) 0.57 3.30 0.04; W(s) -2.24 3.36 0.06"}, "run_times": ["a search for a fragment's poses with the learned potential PET-MAD (68 atoms): 265 s on 16 vCPUs (AMD EPYC).", "relaxations with a learned potential, and not DFT (68 atoms): 10 s on one shared H100.", "rev-vdW-DF2 relaxation of a slab, 3 runs (64 to 68 atoms): 78 to 184 s each on 16 vCPUs (AMD EPYC, Intel Xeon).", "rev-vdW-DF2 single point on a slab, with a search for lower electronic states, 3 runs (64 to 68 atoms): 35 to 451 s each on 16 vCPUs (AMD EPYC, Intel Xeon).", "r²SCAN+rVV10 single point on a slab, with a search for lower electronic states, 2 runs (64 to 68 atoms): 161 to 196 s each on 16 vCPUs (AMD EPYC, Intel Xeon).", "optB88-vdW single point on a slab, with a search for lower electronic states, 2 runs (64 to 68 atoms): 69 to 75 s each on 16 vCPUs (AMD EPYC).", "RPBE single point on a slab, with a search for lower electronic states, 2 runs (64 to 68 atoms): 35 to 36 s each on 16 vCPUs (AMD EPYC).", "rev-vdW-DF2 force constants of an adsorbate by finite differences in the DFT code (68 atoms): 1,572 s on 16 vCPUs (Intel Xeon)."]}